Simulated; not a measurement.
{"formula": "Y2MgTe3", "space_group": "R-3c", "property": "band gap", "method": {"name": "HSE06, without phonons or spin–orbit coupling, but for the values that name the coupling", "program": "dft", "known_error": "In our tests HSE06 closed several narrow gaps, of up to 0.3 eV, and an optical one of 0.75 eV. A zero can also be false where the real crystal has a lower symmetry."}, "notes": ["The calculation keeps the crystal's symmetry, so it could miss a gap that needs orbitals or charges to order, or atoms to pair."], "values": {"band_gap_eV": 0.0, "band_gap_with_spin_orbit_eV": 0.0}, "structure": {"cell": {"a": 7.673, "c": 20.637}, "sites": [["Y", "12c", 0, 0, 0.1656], ["Mg", "6b", 0, 0, 0], ["Te", "18e", 0.3351, 0, 0.25]], "relaxed_in": "r²SCAN+rVV10", "starting_structure": "a calculated one from the Alexandria database"}, "ground_state": {"method": "r²SCAN+rVV10", "program": "dft", "energy_above_hull_meV_per_atom": 111, "band_gap_eV": 0.0, "band_gap_with_spin_orbit_eV": 0.0, "magnetic_order": "none"}, "notes_on_the_results": {"notes": ["When HSE06 is made self-consistent with spin–orbit coupling, there is still no gap."]}, "run_times": {"this_property": ["HSE06 single point with band energies (12 atoms, 50 k-points, bands at 6 k-points): 37 s on 16 vCPUs (AMD EPYC).", "r²SCAN+SOC single point with band energies (12 atoms, 108 k-points, with a search for the band edges over many further k-points): 40 s on 16 vCPUs (Intel Xeon).", "HSE06+SOC single point with band energies (12 atoms, 50 k-points, bands at 3 k-points): 4.2 min on 32 vCPUs (Intel Xeon).", "r²SCAN single point, 2 runs (12 atoms): 5 s (3×3×3 k-mesh) and 18 s (320 k-points) on 4 vCPUs (AMD EPYC).", "r²SCAN single point with band energies (12 atoms, 5×5×5 k-mesh, bands at 90 k-points): 28 s on 16 vCPUs (Intel Xeon).", "Together these used 2.7 vCPU-hours."]}}